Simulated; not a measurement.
{"material": "amorphous SiO₂/largely crystalline HfO₂ with an oxide layer of 75% Sc and 25% Ba", "family": "dipole layers between amorphous silica and largely crystalline hafnia", "design": {"dopant": "Ba", "codopant": "Sc", "share": 75}, "added_cations_1e14_per_cm2": {"Ba": 1.81, "Sc": 5.44}, "method": "Learned potentials made this structure. NEP89 quenched the two films, and PET-MAD relaxed them, and then, with every mass set to 25 u, melted the middle of the stack at 5000 K, held it at 3200 K for 4.5 ps, cooled it to 1400 K in 9 ps and then to 100 K, and relaxed it. r²SCAN at 500 eV (PAW, Γ point, dipole correction) then relaxed it for up to 12 steps, towards 0.12 eV/Å. Atoms tagged 0 stayed where the potentials put them, and those tagged 2 moved as one body. The undoped stacks' and crystalline oxides' values were calculated beforehand in the DFT code, with the same PAW files. A threshold shift is the vacuum step of a blank, which is the same stack with a layer of HfO₂, less this stack's.", "check_against_measurements": "This method missed its check: for six elements, differences between mean shifts were 0.32 V off, where 0.25 was allowed and predicting no change gives 0.44. That supports a large change's direction, and not its size. The other quantities are unchecked. No measured shift was compared for Ba. Measured with Sc alone, in other stacks: −0.05 V for a whole film of its oxide, with fixed charge taken out (Adachi et al., ECS Transactions 11(4), 157, 2007).", "limits": "There is no silicon channel, gate metal or fixed charge, and the layer was put at the interface by hand. The potentials have no explicit long-range electrostatics. PET-MAD's energies favour large dipoles more than r²SCAN's do, so it probably exaggerates differences between layers. The slab's free faces can set its gap. The melt's height is fixed by an assumed volume for each oxide, which the added thickness mostly repeats.", "note": "This is one small glass. Its step scatters from glass to glass by 0.6 to 1.2 V, depending on the layer, so only the mean of many is a prediction. A state's shares are as the DFT code divides it among the atoms, and another division would give other shares.", "zero_of_the_shifts": "The blank only adds HfO₂ to HfO₂, which should shift nothing, yet its vacuum step lies 0.26 ± 0.05 V from that of the stack with no layer, for an unknown cause. So the zero of these shifts is unsure by about that much, and those from the blank were mostly more negative than the measured ones.", "threshold_shift_of_all_cells_V": {"mean": -0.555, "standard_error": 0.081, "cells": 128, "mean_from_the_stack_with_no_layer": -0.291}, "r2SCAN": {"vacuum_step_hafnia_less_silica_eV": -1.247, "slab_gap_eV": 4.109, "highest_filled_state_shares": {"Si": 0.0, "O": 0.94, "Hf": 0.05, "Sc": 0.01, "Ba": 0.0}, "lowest_empty_state_shares": {"Si": 0.0, "O": 0.39, "Hf": 0.6, "Sc": 0.0, "Ba": 0.0}, "threshold_shift_V": -1.155, "largest_force_left_eV_per_angstrom": 0.607, "dopants": {"Ba": {"effective_coordination_number": 5.85, "oxygen_bond_angstrom": 2.769, "share_of_its_oxygens_on_Si": 0.46, "share_of_its_oxygens_on_Hf": 0.62}, "Sc": {"effective_coordination_number": 4.39, "oxygen_bond_angstrom": 2.041, "share_of_its_oxygens_on_Si": 0.5, "share_of_its_oxygens_on_Hf": 0.5}}, "Si_O_Si_bridges": 42, "oxygens_on_one_Si": 12, "O_O_bonds": 0}, "structure_from_the_learned_potentials": {"cell_angstrom": [10.5, 10.5, 29.0], "elements": "Si O O O O O Si Si Si O O Si O O O O Si O Si O O Si Si O O O Si O O Si O O Si Si O Si O Si O O Si Si Si O O O O O Si O O O O O O O O O Si O O O Si O Si O Si O O O Si O Hf Hf Hf O O O O O O O O O O O O Hf Hf Hf O O Hf Hf Hf O Hf Hf O Hf Hf O O O O O Hf O O O Hf Hf O Hf O O O Hf O Hf O O O O O O O O Hf O O O O O O Hf Hf Hf O Hf O O O O Sc Sc O O O Ba O O Sc Sc Ba O O Sc O O O O Sc", "tags": "1110001011101001010110000001010001111000110010010101001010110110100101012222112221122111111211222121212111221111211122122111122222122121222111221111111111111111111", "positions_angstrom": [[9.836, 4.993, 11.281], [9.067, 5.263, 9.879], [5.054, 9.752, 10.128], [1.648, 9.165, 5.643], [3.771, 7.743, 5.265], [7.476, 1.032, 5.906], [3.483, 2.227, 14.988], [8.667, 5.42, 8.319], [5.441, 8.331, 13.97], [4.338, 7.411, 17.934], [5.547, 3.812, 11.138], [5.131, 8.196, 6.052], [9.12, 5.767, 12.484], [7.151, 5.95, 8.199], [3.136, 3.356, 7.208], [9.287, 8.818, 11.625], [9.757, 3.975, 6.296], [7.026, 7.841, 13.908], [4.71, 3.02, 7.18], [3.624, 1.951, 10.804], [1.994, 4.25, 9.418], [0.182, 9.459, 6.259], [2.316, 7.725, 5.961], [6.136, 0.165, 7.928], [9.752, 8.157, 5.921], [8.655, 4.036, 7.485], [6.038, 0.501, 6.368], [2.676, 9.48, 11.488], [9.465, 2.635, 5.491], [2.221, 4.798, 10.927], [4.958, 1.707, 6.242], [1.26, 6.576, 5.542], [10.224, 6.617, 6.106], [4.082, 8.849, 11.04], [4.903, 5.12, 13.349], [5.093, 2.534, 10.314], [4.332, 7.394, 14.719], [5.891, 5.716, 7.21], [1.317, 1.88, 8.51], [0.708, 3.971, 7.014], [6.267, 0.087, 9.532], [5.131, 5.258, 11.783], [0.189, 0.71, 8.668], [9.818, 6.382, 7.678], [1.147, 1.357, 12.173], [0.458, 9.828, 7.835], [9.933, 0.17, 5.543], [6.269, 1.437, 10.427], [9.016, 1.282, 6.259], [2.173, 3.661, 12.095], [6.062, 6.858, 6.036], [9.934, 3.368, 11.468], [9.345, 1.273, 7.88], [4.539, 5.926, 8.102], [3.658, 7.706, 9.935], [2.402, 7.455, 7.571], [10.348, 0.159, 10.145], [9.585, 5.311, 5.368], [2.667, 2.121, 12.118], [3.625, 5.527, 11.114], [4.741, 8.423, 7.623], [4.945, 8.58, 12.414], [8.938, 10.23, 10.94], [5.104, 2.772, 8.724], [10.104, 2.11, 12.483], [5.697, 9.625, 5.545], [1.774, 3.389, 8.079], [0.868, 5.644, 11.269], [5.662, 4.224, 6.61], [6.278, 6.331, 11.399], [3.788, 7.325, 8.378], [7.727, 9.987, 9.929], [4.399, 4.475, 23.295], [7.899, 9.727, 23.314], [6.149, 1.81, 22.199], [7.899, 0.695, 21.921], [2.673, 7.594, 19.983], [6.37, 6.229, 16.165], [6.151, 8.433, 23.683], [4.4, 3.222, 21.711], [7.903, 8.476, 21.728], [1.192, 10.06, 18.634], [6.443, 8.675, 17.803], [6.147, 5.622, 23.728], [6.146, 0.376, 23.735], [3.916, 9.991, 18.139], [3.017, 5.543, 16.331], [2.85, 6.067, 18.2], [4.713, 8.778, 19.543], [2.497, 0.87, 17.641], [6.148, 7.207, 20.048], [4.399, 0.694, 21.913], [9.628, 5.746, 17.848], [0.93, 3.221, 19.684], [4.399, 9.729, 23.31], [0.899, 0.696, 21.914], [0.899, 4.476, 23.301], [8.06, 3.151, 19.473], [4.401, 8.474, 21.727], [6.246, 6.27, 18.122], [7.898, 4.474, 23.299], [7.597, 4.745, 18.374], [2.649, 0.379, 23.731], [0.592, 0.608, 16.28], [6.158, 2.493, 19.897], [10.217, 4.56, 16.383], [2.651, 7.065, 22.208], [9.646, 3.183, 23.674], [9.719, 1.936, 20.069], [8.333, 1.949, 17.869], [4.258, 3.258, 19.549], [0.744, 8.351, 19.624], [9.652, 8.435, 23.684], [7.779, 8.614, 19.569], [2.434, 4.526, 19.452], [2.051, 8.522, 16.294], [7.9, 5.95, 21.915], [9.648, 1.813, 22.203], [3.938, 2.243, 17.933], [9.651, 7.066, 22.209], [2.651, 5.623, 23.728], [3.395, 0.79, 15.814], [9.402, 9.737, 19.476], [9.59, 7.288, 20.144], [4.761, 4.974, 18.619], [2.65, 3.183, 23.666], [0.894, 3.223, 21.717], [9.65, 0.378, 23.735], [2.649, 1.812, 22.197], [7.899, 3.223, 21.714], [9.878, 4.454, 19.375], [9.649, 5.623, 23.729], [0.901, 5.948, 21.915], [6.256, 9.89, 20.02], [0.9, 8.473, 21.727], [9.83, 0.606, 18.086], [0.899, 9.73, 23.31], [6.15, 7.065, 22.207], [6.148, 3.181, 23.668], [0.283, 9.12, 15.726], [0.848, 2.248, 17.942], [8.932, 9.797, 16.69], [4.4, 5.948, 21.91], [2.649, 8.435, 23.681], [4.784, 5.25, 15.271], [7.733, 8.096, 16.167], [9.036, 0.909, 12.077], [9.98, 2.498, 14.003], [2.086, 3.042, 15.199], [6.056, 1.028, 16.908], [0.626, 9.017, 13.818], [4.766, 3.119, 15.369], [0.293, 2.7, 15.818], [3.993, 8.723, 16.32], [1.113, 5.905, 14.565], [5.553, 9.524, 15.094], [2.607, 1.966, 20.103], [7.83, 7.218, 12.201], [8.214, 7.181, 18.001], [3.515, 1.742, 13.405], [0.867, 6.784, 18.219], [9.682, 7.388, 15.847], [0.879, 9.666, 12.075]]}, "structure_after_r2SCAN": {"cell_angstrom": [10.5, 10.5, 29.0], "elements": "Si O O O O O Si Si Si O O Si O O O O Si O Si O O Si Si O O O Si O O Si O O Si Si O Si O Si O O Si Si Si O O O O O Si O O O O O O O O O Si O O O Si O Si O Si O O O Si O Hf Hf Hf O O O O O O O O O O O O Hf Hf Hf O O Hf Hf Hf O Hf Hf O Hf Hf O O O O O Hf O O O Hf Hf O Hf O O O Hf O Hf O O O O O O O O Hf O O O O O O Hf Hf Hf O Hf O O O O Sc Sc O O O Ba O O Sc Sc Ba O O Sc O O O O Sc", "tags": "1110001011101001010110000001010001111000110010010101001010110110100101012222112221122111111211222121212111221111211122122111122222122121222111221111111111111111111", "positions_angstrom": [[9.902, 5.057, 11.247], [9.094, 5.3, 9.867], [5.432, 9.341, 10.176], [1.648, 9.165, 5.643], [3.771, 7.743, 5.265], [7.476, 1.032, 5.906], [3.281, 2.094, 15.013], [8.667, 5.42, 8.319], [5.199, 8.132, 13.968], [4.362, 6.922, 17.882], [5.764, 3.806, 10.999], [5.131, 8.196, 6.052], [9.197, 5.783, 12.478], [7.151, 5.95, 8.199], [3.136, 3.356, 7.208], [9.137, 8.853, 11.674], [9.757, 3.975, 6.296], [6.835, 7.855, 13.982], [4.71, 3.02, 7.18], [3.608, 2.128, 10.838], [2.0, 4.229, 9.434], [0.182, 9.459, 6.259], [2.316, 7.725, 5.961], [6.136, 0.165, 7.928], [9.752, 8.157, 5.921], [8.655, 4.036, 7.485], [6.038, 0.501, 6.368], [2.875, 9.78, 11.217], [9.465, 2.635, 5.491], [2.279, 4.81, 10.932], [4.958, 1.707, 6.242], [1.26, 6.576, 5.542], [10.224, 6.617, 6.106], [4.13, 8.801, 10.981], [4.994, 4.758, 13.282], [5.108, 2.537, 10.303], [4.291, 6.96, 14.665], [5.891, 5.716, 7.21], [1.317, 1.88, 8.51], [0.708, 3.971, 7.014], [6.33, -0.003, 9.517], [5.244, 5.154, 11.769], [0.189, 0.71, 8.668], [9.818, 6.382, 7.678], [1.132, 1.458, 12.093], [0.458, 9.828, 7.835], [9.933, 0.17, 5.543], [6.095, 1.279, 10.47], [9.016, 1.282, 6.259], [2.182, 3.756, 12.191], [6.062, 6.858, 6.036], [9.99, 3.435, 11.418], [9.345, 1.273, 7.88], [4.539, 5.926, 8.102], [3.558, 7.682, 9.923], [2.402, 7.455, 7.571], [10.41, 0.118, 10.153], [9.585, 5.311, 5.368], [2.652, 2.203, 12.154], [3.745, 5.441, 11.07], [4.741, 8.423, 7.623], [4.649, 8.35, 12.45], [8.952, 10.257, 10.938], [5.104, 2.772, 8.724], [10.092, 2.174, 12.434], [5.697, 9.625, 5.545], [1.774, 3.389, 8.079], [0.939, 5.705, 11.214], [5.662, 4.224, 6.61], [6.345, 6.322, 11.532], [3.788, 7.325, 8.378], [7.894, 10.16, 9.757], [4.462, 3.909, 23.238], [7.962, 9.161, 23.256], [6.211, 1.244, 22.142], [7.962, 0.129, 21.864], [2.732, 7.102, 19.914], [6.426, 5.78, 16.084], [6.213, 7.867, 23.626], [4.462, 2.656, 21.654], [7.965, 7.91, 21.671], [1.219, 9.601, 18.484], [6.437, 8.111, 17.872], [6.209, 5.056, 23.671], [6.208, -0.19, 23.678], [3.931, 9.472, 18.017], [3.032, 5.266, 16.347], [2.897, 5.578, 18.246], [4.819, 8.295, 19.435], [2.645, 0.549, 17.869], [6.237, 6.677, 20.005], [4.462, 0.128, 21.856], [9.629, 5.251, 18.188], [0.962, 2.702, 19.65], [4.461, 9.163, 23.253], [0.961, 0.13, 21.857], [0.961, 3.91, 23.244], [8.085, 2.619, 19.466], [4.464, 7.908, 21.67], [6.293, 5.829, 18.038], [7.96, 3.908, 23.242], [7.641, 4.31, 18.497], [2.711, -0.187, 23.674], [0.171, 0.369, 16.123], [6.221, 1.995, 19.939], [10.172, 4.221, 16.616], [2.713, 6.498, 22.151], [9.708, 2.617, 23.617], [9.78, 1.362, 19.99], [8.334, 1.498, 17.81], [4.366, 2.825, 19.554], [0.787, 7.898, 19.542], [9.714, 7.869, 23.627], [7.83, 8.117, 19.515], [2.48, 3.989, 19.444], [1.778, 8.076, 15.977], [7.962, 5.384, 21.858], [9.711, 1.247, 22.146], [4.258, 1.746, 17.985], [9.713, 6.5, 22.152], [2.713, 5.057, 23.671], [3.025, 0.738, 15.899], [9.488, 9.184, 19.407], [9.651, 6.713, 20.05], [4.817, 4.522, 18.6], [2.713, 2.617, 23.609], [0.957, 2.656, 21.66], [9.712, -0.188, 23.678], [2.712, 1.246, 22.14], [7.961, 2.657, 21.656], [9.875, 3.903, 19.614], [9.711, 5.057, 23.672], [0.963, 5.381, 21.858], [6.341, 9.401, 20.005], [0.962, 7.907, 21.67], [9.82, 0.139, 18.015], [0.961, 9.164, 23.252], [6.212, 6.499, 22.15], [6.21, 2.615, 23.611], [0.135, 8.966, 15.401], [0.929, 1.827, 17.869], [8.839, 9.283, 16.696], [4.463, 5.382, 21.853], [2.712, 7.869, 23.624], [4.778, 4.935, 15.2], [7.815, 7.597, 16.024], [9.015, 1.009, 11.982], [9.926, 2.544, 13.956], [1.933, 3.006, 15.097], [6.063, 0.632, 16.618], [0.725, 9.356, 13.6], [4.632, 2.87, 15.421], [0.198, 2.41, 15.821], [3.703, 8.145, 16.274], [1.032, 5.542, 14.65], [4.955, 9.328, 15.06], [2.664, 1.387, 19.959], [7.875, 7.225, 12.352], [8.32, 6.704, 17.843], [3.415, 1.628, 13.425], [0.919, 6.346, 18.185], [9.518, 7.286, 15.081], [1.07, 9.82, 11.854]]}, "run_times": ["melt and quench of 2 cells with the learned potential PET-MAD, 64 runs (163 atoms): 2,089 to 5,390 s each on 4 vCPUs (AMD EPYC, Intel Xeon).", "r²SCAN relaxation, 128 runs (163 atoms): 116 to 1,160 s each on 16 vCPUs (AMD EPYC, Intel Xeon).", "HSE06 single point, 4 runs (163 atoms): 442 to 1,558 s each on 16 vCPUs (AMD EPYC, Intel Xeon)."]}